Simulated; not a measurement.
{"material": "amorphous Hf₆₉Al₂₆Y₅ oxide", "family": "amorphous high-κ oxides", "design": {"base": "Hf", "second": "Y", "second_percent": 5, "third": "Al", "third_percent": 26, "fourth": null, "fourth_percent": 0, "nitrogen": 0}, "nominal_atomic_percent": {"Al": 9.14, "Hf": 24.25, "O": 64.85, "Y": 1.76}, "method": "One cell of this glass, which learned potentials quenched from the melt and DFT then relaxed. One cell's values scatter about the glass's. Springs kept the hot anions from pairing. So fast a quench leaves more disorder than a real glass has, and the composition may really crystallise or unmix. VASP then calculated the cells in r²SCAN+rVV10 at one k-point, without spin. A cell counts as relaxed if no force is over 0.15 eV/Å. A learned potential proposes how the ions follow a strain or a field, and directions in which it slides are pinned. That can leave one cell's modulus a fifth too high. The moduli are Voigt's averages, an upper bound. Neighbours are counted within 1.32 times the cation's usual distance to its three nearest anions, and their means are over the cations. The mean bond length averages each kind of bond's median. The formation energy is from the elements' crystals and molecules, whose runs had their own cutoff and k-meshes, with no correction. The electrons' responses are plain r²SCAN's. The spectrum is of independent electrons on a finer mesh, with the empty bands raised by HSE06's shift. Tauc's line is fitted where α is 30,000 to 200,000 per cm, and no gap is given where it ends well below the cells' lowest transitions. The index is at 633 nm, from ε∞ in a finite field, with that spectrum's dispersion.", "check_against_measurements": {"summary": "Against measurements on dense films and bulk glasses of oxides and oxynitrides, this method's mean error, and its root-mean-square error in a change, were: density 1% low and 5% (45 cases); Young's modulus 18% low and 21% (29 cases); index 1% high and 3% (34 cases); dielectric constant κ 3% low and 37% (76 cases); Tauc gap 13% low and 23% (31 cases, and 1 with no value). Over amorphous materials of all sorts, they were 1% high and 2% for 50 bond lengths, and 1% high and 13% for 53 coordination numbers. No formation energy or thermal conductivity was compared.", "properties": {"density": {"bar": "met", "least_change_taken_as_resolved": "12%"}, "Young's modulus": {"bar": "missed, with an error in a change of 21% (23% among films), against a bar of 11% and 64% for predicting no change", "least_change_taken_as_resolved": "26%"}, "refractive index": {"bar": "missed, with an error in a change of 4.1% among films, against a bar of 3.5% and 19% for predicting no change", "least_change_taken_as_resolved": "7%"}, "dielectric constant κ": {"bar": "missed, with an error in a change of 37% (45% among films), against a bar of 15% and 90% for predicting no change", "least_change_taken_as_resolved": "57%"}, "Tauc gap": {"bar": "missed, with an error in a change of 23%, against a bar of 9% and 39% for predicting no change", "least_change_taken_as_resolved": "26%"}, "mean bond length": {"bar": "missed, with an error in a change of 2.7% among films, against a bar of 2% and 22% for predicting no change", "least_change_taken_as_resolved": "4%"}, "mean coordination number": {"bar": "missed, with an error in a change of 13% (15% among films), against a bar of 10% and 69% for predicting no change", "least_change_taken_as_resolved": "17%"}}}, "atoms_in_the_cell": {"Al": 9, "Hf": 24, "O": 66, "Y": 3}, "density_g_per_cm3": 7.811, "youngs_modulus_gpa": 157.233, "mean_coordination": 5.833, "mean_bond_length_angstrom": 2.06, "formation_energy_ev_per_atom": -3.63, "static_dielectric_constant": 16.493, "refractive_index": 1.992, "tauc_gap_ev": 5.714, "bulk_modulus_gpa": 151.318, "shear_modulus_gpa": 59.252, "electronic_dielectric_constant": 3.865, "hse06_gap_between_levels_at_gamma_ev": 5.379, "failures": [], "structure_from_the_learned_potential": {"cubic_cell_side_angstrom": 10.765, "positions_angstrom": {"Al": [[6.963, 4.259, 2.592], [0.907, 7.49, 6.073], [6.823, 2.989, 9.773], [4.397, 4.354, 2.145], [8.333, 9.907, 2.62], [10.092, 5.216, 5.689], [6.9, 0.835, 5.212], [7.849, 3.183, 6.906], [0.678, 1.332, 9.28]], "Hf": [[5.357, 5.537, 5.376], [6.387, 6.002, 8.413], [9.027, 6.917, 2.828], [8.779, 5.564, 0.101], [6.517, 1.473, 2.052], [3.436, 6.354, 0.2], [0.536, 0.895, 1.399], [7.451, 8.398, 5.558], [10.736, 4.471, 8.453], [9.69, 2.353, 3.995], [4.959, 0.596, 8.286], [8.222, 0.595, 9.769], [3.669, 9.073, 5.524], [6.876, 8.85, 0.094], [5.321, 7.851, 2.95], [3.602, 1.434, 3.761], [2.423, 9.278, 8.713], [0.917, 4.351, 1.16], [2.058, 7.473, 3.301], [0.548, 7.958, 0.47], [3.368, 10.0, 1.188], [9.468, 7.974, 8.345], [1.724, 1.427, 6.598], [2.085, 4.402, 4.426]], "O": [[9.301, 7.537, 0.576], [4.695, 0.713, 1.794], [0.552, 8.308, 9.197], [8.095, 10.247, 5.865], [5.611, 4.546, 3.677], [3.922, 7.057, 4.424], [7.332, 4.613, 9.701], [7.501, 2.016, 0.27], [3.169, 4.347, 0.705], [3.489, 4.866, 5.823], [8.833, 8.719, 3.923], [5.649, 9.177, 5.037], [9.285, 4.23, 6.951], [5.052, 8.729, 0.951], [4.592, 5.375, 9.337], [1.241, 9.908, 0.539], [10.224, 4.078, 10.392], [7.372, 0.289, 3.493], [6.578, 6.912, 4.34], [9.505, 6.115, 9.05], [3.227, 1.752, 7.895], [10.08, 5.358, 1.819], [6.985, 7.097, 9.987], [1.487, 8.779, 4.796], [7.88, 2.215, 8.461], [0.441, 2.489, 7.97], [3.248, 7.6, 9.436], [5.978, 0.989, 6.724], [2.36, 7.993, 6.944], [8.61, 9.404, 9.364], [1.133, 0.029, 8.121], [0.252, 2.717, 2.323], [4.662, 6.179, 1.859], [1.952, 4.547, 8.708], [3.997, 9.745, 7.449], [8.108, 2.249, 5.429], [0.021, 1.218, 5.333], [9.115, 6.159, 4.64], [3.305, 3.335, 3.077], [2.228, 0.577, 2.423], [2.971, 0.183, 5.327], [1.203, 6.281, 4.809], [1.58, 2.091, 10.647], [10.124, 0.876, 10.339], [10.218, 8.421, 6.523], [6.315, 10.432, 9.588], [8.049, 2.923, 2.867], [5.53, 1.658, 4.094], [7.274, 8.366, 2.151], [5.786, 3.427, 1.498], [0.379, 5.961, 7.009], [0.033, 3.909, 4.708], [5.289, 2.342, 9.395], [3.504, 10.456, 9.963], [2.554, 7.928, 1.311], [2.391, 2.55, 5.136], [6.562, 4.503, 6.834], [9.917, 0.247, 2.836], [0.176, 7.851, 2.55], [1.956, 5.458, 2.649], [1.342, 6.118, 0.089], [5.117, 6.77, 7.02], [3.687, 9.149, 3.22], [7.704, 7.402, 7.298], [7.863, 10.503, 0.993], [7.622, 5.674, 1.852]], "Y": [[3.346, 3.155, 9.63], [3.103, 6.068, 7.711], [10.321, 9.961, 4.947]]}}, "structure_relaxed_by_dft": {"cubic_cell_side_angstrom": 10.754, "positions_angstrom": {"Al": [[6.94, 4.257, 2.594], [0.904, 7.475, 6.063], [6.824, 2.987, 9.766], [4.377, 4.353, 2.15], [8.332, 9.907, 2.616], [10.089, 5.215, 5.683], [6.899, 0.832, 5.209], [7.842, 3.182, 6.898], [0.675, 1.334, 9.257]], "Hf": [[5.333, 5.536, 5.372], [6.378, 6.0, 8.396], [9.011, 6.912, 2.823], [8.754, 5.565, 0.102], [6.516, 1.474, 2.054], [3.433, 6.35, 0.205], [0.536, 0.912, 1.386], [7.467, 8.372, 5.54], [10.718, 4.465, 8.452], [9.681, 2.334, 3.988], [4.959, 0.582, 8.292], [8.218, 0.597, 9.755], [3.675, 9.041, 5.519], [6.898, 8.836, 0.098], [5.326, 7.867, 2.95], [3.597, 1.421, 3.76], [2.423, 9.263, 8.696], [0.913, 4.343, 1.139], [2.056, 7.452, 3.289], [0.54, 7.957, 0.469], [3.367, 9.99, 1.184], [9.456, 7.966, 8.333], [1.734, 1.411, 6.585], [2.065, 4.381, 4.41]], "O": [[9.269, 7.549, 0.59], [4.695, 0.701, 1.803], [0.548, 8.299, 9.185], [8.089, 10.225, 5.863], [5.58, 4.537, 3.674], [3.921, 7.06, 4.426], [7.324, 4.611, 9.683], [7.5, 2.018, 0.274], [3.158, 4.344, 0.709], [3.466, 4.868, 5.807], [8.834, 8.718, 3.908], [5.654, 9.148, 4.985], [9.267, 4.243, 6.948], [5.051, 8.708, 0.948], [4.582, 5.37, 9.327], [1.245, 9.902, 0.538], [10.198, 4.071, 10.386], [7.378, 0.298, 3.494], [6.577, 6.889, 4.333], [9.508, 6.118, 9.05], [3.225, 1.737, 7.894], [10.068, 5.373, 1.807], [6.996, 7.082, 9.971], [1.503, 8.753, 4.797], [7.883, 2.224, 8.454], [0.444, 2.492, 7.95], [3.233, 7.595, 9.428], [5.984, 0.977, 6.722], [2.35, 7.984, 6.941], [8.594, 9.386, 9.364], [1.126, 0.023, 8.109], [0.267, 2.728, 2.33], [4.641, 6.181, 1.876], [1.94, 4.543, 8.733], [4.008, 9.721, 7.437], [8.109, 2.246, 5.424], [0.034, 1.205, 5.317], [9.103, 6.177, 4.654], [3.288, 3.319, 3.069], [2.225, 0.589, 2.407], [2.963, 0.171, 5.319], [1.184, 6.265, 4.8], [1.565, 2.106, 10.631], [10.121, 0.864, 10.325], [10.193, 8.393, 6.5], [6.315, 10.416, 9.588], [8.038, 2.93, 2.865], [5.525, 1.659, 4.099], [7.269, 8.367, 2.157], [5.77, 3.424, 1.495], [0.401, 5.949, 7.009], [0.022, 3.893, 4.714], [5.296, 2.332, 9.385], [3.501, 10.458, 9.944], [2.543, 7.928, 1.305], [2.4, 2.548, 5.14], [6.546, 4.497, 6.828], [9.907, 0.264, 2.823], [0.176, 7.845, 2.55], [1.958, 5.453, 2.641], [1.335, 6.121, 0.091], [5.093, 6.774, 7.01], [3.677, 9.144, 3.209], [7.692, 7.386, 7.297], [7.87, 10.496, 0.989], [7.598, 5.672, 1.853]], "Y": [[3.355, 3.149, 9.625], [3.079, 6.054, 7.706], [10.338, 9.937, 4.924]]}}, "run_times": ["melt and quench on the learned potential PET-MAD-S 1.6 (with VASP's single points, to correct its pressure), 6 runs (97 to 102 atoms): 5,401 to 6,497 s each on 4 vCPUs (AMD EPYC).", "r²SCAN+rVV10 relaxation in VASP, 6 runs (97 to 102 atoms): 341 to 660 s each on 16 vCPUs (AMD EPYC, Intel Xeon).", "r²SCAN response to a field in VASP, 4 runs (97 to 102 atoms): 774 to 1,700 s each on 16 vCPUs (AMD EPYC, Intel Xeon).", "r²SCAN+rVV10 force constants in VASP, 4 runs (97 to 102 atoms): 429 to 878 s each on 16 vCPUs (AMD EPYC).", "r²SCAN+rVV10 elastic constants in VASP, 6 runs (97 to 102 atoms): 644 to 1,321 s each on 16 vCPUs (AMD EPYC, Intel Xeon).", "HSE06 levels in VASP, 4 runs (97 to 102 atoms): 141 to 222 s each on 16 vCPUs (AMD EPYC, Intel Xeon).", "r²SCAN optical spectrum in VASP, 4 runs (97 to 102 atoms): 385 to 1,108 s each on 16 vCPUs (AMD EPYC, Intel Xeon)."]}